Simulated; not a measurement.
{"formula": "SrRhBi", "space_group": "P2_1/c", "property": "optical response and colour of a metal", "method": {"name": "r²SCAN+rVV10", "program": "dft", "known_error": "In our tests on 21 metals, its reflectance near 633 nm missed the measured one by 4 percentage points in the median, but by 19 to 28 in copper, TiN and AuAl₂, and in an earlier test by 38 in VN."}, "notes": ["The spectrum is that of independent particles, without local fields or spin–orbit coupling. The free electrons' damping isn't calculated, but taken as 0.1 eV. The transitions between bands are smeared by 0.1 eV, and their lifetimes, which would smooth peaks and dips, are left out.", "A reflectance is a flat surface's at normal incidence, and the colour is that of its mirror reflection in daylight. They and ε are means over polarisations. The film is free-standing and has that mean ε, and the sunlight is AM1.5G. The sphere is far smaller than the wavelength, and a value for a range is a mean over photon energy.", "The lowest plasmon is taken as the first energy at which ε₁ rises through zero with an ε₂ under 2, or under 5 if that zero is sharp. The strongest peak of energy loss can lie far higher. Over 8 eV ε₁ often grazes zero, so the plasmon can be many eV wide, and another zero could have counted. Its energy hasn't been tested against measurement."], "structure": {"cell": {"a": 6.777, "b": 6.818, "c": 8.454, "beta": 123.52}, "sites": [["Sr", "4e", 0.2126, 0.139, 0.4209], ["Rh", "4e", 0.3712, 0.5934, 0.321], ["Bi", "4e", 0.2522, 0.6318, 0.5682]], "relaxed_in": "r²SCAN+rVV10", "starting_structure": "a calculated one from the Alexandria database"}, "values": {"unscreened_plasma_energy_of_free_electrons_eV": 1.98, "least_unscreened_plasma_energy_over_polarisations_eV": 1.45, "polarisation_of_plasmon_and_onset": "in the direction in which the crystal conducts best", "lowest_plasmon_eV": 11.46, "interband_onset_eV": null, "reflectance_percent": {"450 nm": 41, "550 nm": 46, "633 nm": 49, "650 nm": 50}, "permittivity_at_633_nm": {"ε1": 0.47, "ε2": 15}, "interband_ε2": {"0.5 eV": 22, "0.75 eV": 30, "1 eV": 31, "1.25 eV": 23, "1.5 eV": 21, "2 eV": 15, "3 eV": 9.3, "5 eV": 6.6}, "colour_CIELAB": {"L*": 74, "a*": 1, "b*": 5, "C*": 5}, "sunlight_absorbed_by_an_opaque_piece_percent": 51, "daylight_through_a_10_nm_film_percent": 34, "width_of_hyperbolic_range_eV": 0.0, "absorption_of_a_small_sphere_in_water_um2_per_um3": {"400 to 700 nm": 20, "700 to 1350 nm": 5.8}, "mean_interband_ε2_from_800_to_2500_nm": 27}, "ground_state": {"method": "r²SCAN+rVV10", "program": "dft", "energy_above_hull_meV_per_atom": 62, "magnetic_order": "none"}, "notes_on_the_results": {"notes": ["The free electrons' plasma energy is 1.98 eV (2.3 at 4° from a, 2.0 along b and 1.5 nearly perpendicular to the ab plane). The plasmon is given for light polarised in the direction in which the crystal conducts best. That polarisation's ε₁ first rises through zero at 0.33 eV, but with an ε₂ of 34 that is too damped to count as a plasmon. The lowest zero that is sharp, or has little loss, is the plasmon at 11.46 eV.", "Up to 8 eV, the mean ε₂ of the transitions between bands has a local peak of 31 at 0.9 eV. For light polarised in the direction in which the crystal conducts best, the ε₂ of the transitions between bands is already over 1 at 0.3 eV, the lowest energy that is looked at, so no onset is given. A clear window, in which it stays under 1 just above the plasmon, is looked for only where the plasmon lies under 5 eV.", "At 633 nm, by axis, ε is −4.4 + 14i at 27° from a, 1.4 + 18i along b and 4.4 + 13i at 61° from c. Depending on the polarisation, the reflectance runs from 42 to 55%, a contrast of 13 points.", "The absorption of a small sphere of it in water has no strong, clear peak between 0.5 and 5 eV, but rises to 60 μm² per μm³ by 5 eV. The sphere's plasmon needs ε₁ near −3.5 and a small ε₂.", "From 3.49 eV to 5.47 eV, ε₁ is negative for one polarisation and positive for another, and that is the widest of several such stretches. But to count as hyperbolic it has to be larger in size than ε₂ in both, and no such range is 0.05 eV wide. Within that stretch it comes nearest at 5.03 eV, where ε is −1.2 + 6.0i along a and 1.5 + 7.0i along b."]}, "run_times": {"this_property": ["r²SCAN+rVV10 single point with independent-particle optics (12 atoms, 200 k-points, 100-point k-mesh for the optics, 214 bands, k·p interpolation between the k-points): 71 s on 16 vCPUs (AMD EPYC)."]}}